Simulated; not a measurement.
{"formula": "Fr2VS2", "space_group": "Ibam", "property": "relaxed structure and formation energy", "method": {"name": "r²SCAN+rVV10", "program": "dft", "known_error": "On compounds with a large volume per atom in our tests, it missed measured formation enthalpies by 0.06 eV per atom and volumes by 1.7% on average."}, "notes": ["DFT took every step of the relaxation. No distortion of lower symmetry was looked for, except any that an order of spins or orbitals brings, so the crystal may be unstable against one.", "The values with spin–orbit coupling rest on a further run, with no atom moved and the spins started along c. All the others leave it out.", "The hull is built from a list of measured and predicted phases of these elements, in the same method. Most of those were relaxed by a learned potential and then loosely by DFT, which in a few left the potential's cell as it was.", "Our list of phases has no other structure of this formula, so none was compared.", "Nearly all the compounds of Fr from which the hull is built are copies of like elements' compounds, so a missing competing phase is likelier than usual.", "Francium has no stable isotope, so this crystal is radioactive.", "Its gap is called direct or indirect in the zone of the magnetic cell, which is twice as large as the crystal's primitive cell and folds its bands.", "Without a U, the gap in r²SCAN+rVV10 of a compound with moments on an open d shell can be several times too narrow.", "r²SCAN+rVV10 can choose the wrong magnetic order, or give one to a crystal that really has none."], "structure": {"cell": {"a": 7.368, "b": 14.013, "c": 6.448}, "sites": [["Fr", "8j", 0.1594, 0.347, 0], ["V", "4a", 0, 0, 0.25], ["S", "8j", 0.1685, 0.0907, 0]], "relaxed_in": "r²SCAN+rVV10", "before_relaxation": {"source": "a guess, made by putting other elements into another crystal's structure, with its cell estimated from like compounds, by learned potentials and a fit to DFT's volumes", "space_group": "Ibam", "cell": {"a": 7.676, "b": 14.173, "c": 6.353}, "sites": [["Fr", "8j", 0.1577, 0.3498, 0], ["V", "4a", 0, 0, 0.25], ["S", "8j", 0.1672, 0.093, 0]]}}, "values": {"formation_energy_eV_per_atom": -1.159, "energy_above_hull_meV_per_atom": 88, "band_gap_eV": 0.58, "gap_is_direct": true, "least_direct_gap_eV": 0.58, "density_g_per_cm3": 5.6, "volume_Å3_per_atom": 33.29, "magnetic_order": "antiferromagnetic", "kind_of_order_is_decided_in_this_method": true, "net_moment_μB_per_formula_unit": 0.0, "formation_energy_with_spin_orbit_eV_per_atom": -1.164, "band_gap_with_spin_orbit_eV": 0.59, "dimensions_of_bonding": 3, "is_polar": false, "nearest_neighbours_Å": {"V–S": 2.4, "Fr–S": 3.57}, "neighbours": {"Fr": "6 S at 3.57 to 3.85 Å and 2 V at 3.67 Å", "V": "4 S at 2.40 Å [VS₄ tetrahedron, angles 96 to 118°]", "S": "2 V at 2.40 Å (84° apart) and 6 Fr at 3.57 to 3.85 Å"}, "shortest_distances_of_other_pairs_Å": {"V–V": 3.22, "Fr–Fr": 3.99}, "lowest_mixture_of_other_formulas": [{"formula": "Fr2S", "space_group": "Pnma", "share_of_atoms": 0.6, "formation_energy_eV_per_atom": -1.187, "structure_is_by_analogy": true}, {"formula": "VS", "space_group": "P6_3/mmc", "share_of_atoms": 0.4, "formation_energy_eV_per_atom": -1.338, "structure_is_from": "the Materials Project"}], "energy_above_that_mixture_meV_per_atom": 88}, "notes_on_the_results": {"notes": ["Through its 4 S, V shares edges with 2 V. That count leaves out Fr.", "The formation energy is relative to bcc Fr (a calculated form, as the solid has never been made), bcc V and orthorhombic S₈.", "The relaxed crystal is itself among the listed phases, one built by analogy."]}, "run_times": {"relaxation_and_ground_state": ["r²SCAN+rVV10 single point, 8 runs: from 30 s (10 atoms, 32 k-points, light settings) to 1.8 min (10 atoms, 32 k-points, spin-polarised) on 4 vCPUs (Intel Xeon), summing to 9.2 min.", "r²SCAN+rVV10 single point, 7 runs (spin-polarised): from 35 s (20 atoms, 24 k-points, light settings) to 2.6 min (20 atoms, 72 k-points) on 16 vCPUs (Intel Xeon), summing to 6.9 min.", "r²SCAN+rVV10 relaxation, 3 runs (spin-polarised): from 2.7 min (10 atoms, 48 k-points, 6 steps) to 9.4 min (20 atoms, 30 k-points, 11 steps) on 16 vCPUs (Intel Xeon), summing to 18 min.", "r²SCAN+rVV10 single point with band energies, 3 runs (20 atoms, spin-polarised): from 1.8 min (24 k-points, bands at 10 k-points) to 5.5 min (72 k-points, bands at 86 k-points) on 16 vCPUs (Intel Xeon), summing to 9.3 min.", "r²SCAN+rVV10+SOC single point with band energies (20 atoms, 24 k-points, bands at 10 k-points): 7.1 min on 16 vCPUs (Intel Xeon).", "Together these used 12 vCPU-hours."]}}